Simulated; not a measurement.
{"formula": "AlCrF5", "space_group": "Immm", "property": "Bader charges", "method": {"name": "r²SCAN+U (U = 1 eV on Cr), with Bader's analysis of the density", "program": "our DFT code", "known_error": "In our tests on over 100 crystals, our DFT code's and VASP's mean charges of an element differed by 0.01 e in the median, and by about 0.3 e at most, in perchlorates, where our DFT code's match a calculation with all the electrons."}, "notes": ["Sites are numbered by element in the order of the structure's list, and are given only where an element's atoms differ by 0.05 e or more.", "A Bader charge is not an oxidation state: in a salt it's usually smaller, and in an alloy it also counts how the atoms share the space.", "Our own script averages the atoms' charges, and gives any maximum of the density on a bond between two like atoms of a non-metal or metalloid to those atoms.", "The remaining notes are on the crystal's structure and ground state.", "In our tests on five chlorides and bromides, the gap in r²SCAN with a U was up to 1.5 eV too narrow. We have tested no fluoride, whose gap may be several eV too narrow.", "r²SCAN+U can choose the wrong magnetic order, or give one to a crystal that really has none."], "caution": "The crystal's structure or ground state is in some doubt; see the notes after the results.", "structure": {"cell": {"a": 3.611, "b": 6.213, "c": 7.468}, "sites": [["Al", "2a", 0, 0, 0], ["Cr", "2c", 0.5, 0.5, 0], ["F", "2b", 0, 0.5, 0.5], ["F", "4g", 0, 0.291, 0], ["F", "4i", 0, 0, 0.2393]], "relaxed_in": "r²SCAN+U (U = 1 eV on Cr)", "starting_structure": "a calculated one from the Materials Project"}, "values": {"mean_charges_e": {"Al": 2.65, "Cr": 1.65, "F": -0.86}, "charges_of_unlike_sites_e": {"F1": -0.9, "F2": -0.86, "F3": -0.84}, "mean_basin_volumes_Å3": {"Al": 3.0, "Cr": 10.7, "F": 14.0}}, "ground_state": {"method": "r²SCAN+U", "program": "our DFT code", "energy_above_hull_meV_per_atom": 29, "magnetic_order": "ferromagnetic", "kind_of_order_is_decided_in_this_method": false}, "notes_on_the_results": {"notes": ["The remaining notes are on the crystal's structure and ground state.", "The lowest calculated mixture of competing phases rests on the fitted energy of Cr, with which that metal's compounds are usually off by 0.1 eV for each of its atoms, and seldom by over 0.3. Alloys and other metal-rich compounds of Cr are left out in r²SCAN+U, and one of them might lower the mixture.", "The magnetic order is undecided, since the lowest states are too close to rank with confidence.", "The gap depends on the order: in r²SCAN+U and on the same k-points, another state, with opposed spins and no net moment, has a gap that is 0.17 eV wider."]}, "run_times": {"this_property": ["Our DFT code, r²SCAN+U single point with Bader charges (7 atoms, 768 k-points, spin-polarised): 44 s on 4 vCPUs (AMD EPYC)."]}}